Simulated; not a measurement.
{"material": "amorphous SiO₂/largely crystalline HfO₂ with an oxide layer of 75% Mo and 25% Te", "family": "dipole layers between amorphous silica and largely crystalline hafnia", "design": {"dopant": "Te", "codopant": "Mo", "share": 75}, "added_cations_1e14_per_cm2": {"Mo": 5.44, "Te": 1.81}, "method": "Learned potentials made this structure. NEP89 quenched the two films, and PET-MAD relaxed them, and then, with every mass set to 25 u, melted the middle of the stack at 5000 K, held it at 3200 K for 4.5 ps, cooled it to 1400 K in 9 ps and then to 100 K, and relaxed it. r²SCAN at 500 eV (PAW, Γ point, dipole correction) then relaxed it for up to 12 steps, towards 0.12 eV/Å. Atoms tagged 0 stayed where the potentials put them, and those tagged 2 moved as one body. The undoped stacks' and crystalline oxides' values were calculated beforehand in the DFT code, with the same PAW files. A threshold shift is the vacuum step of a blank, which is the same stack with a layer of HfO₂, less this stack's.", "check_against_measurements": "This method missed its check: for six elements, differences between mean shifts were 0.32 V off, where 0.25 was allowed and predicting no change gives 0.44. That supports a large change's direction, and not its size. The other quantities are unchecked. No measured shift was compared for Mo. No measured shift was compared for Te.", "limits": "There is no silicon channel, gate metal or fixed charge, and the layer was put at the interface by hand. The potentials have no explicit long-range electrostatics. PET-MAD's energies favour large dipoles more than r²SCAN's do, so it probably exaggerates differences between layers. The slab's free faces can set its gap. The melt's height is fixed by an assumed volume for each oxide, which the added thickness mostly repeats.", "note": "This is one small glass. Its step scatters from glass to glass by 0.6 to 1.2 V, depending on the layer, so only the mean of many is a prediction. A state's shares are as the DFT code divides it among the atoms, and another division would give other shares.", "zero_of_the_shifts": "The blank only adds HfO₂ to HfO₂, which should shift nothing, yet its vacuum step lies 0.26 ± 0.05 V from that of the stack with no layer, for an unknown cause. So the zero of these shifts is unsure by about that much, and those from the blank were mostly more negative than the measured ones.", "threshold_shift_of_all_cells_V": {"mean": -0.479, "standard_error": 0.072, "cells": 123, "mean_from_the_stack_with_no_layer": -0.195}, "r2SCAN": {"vacuum_step_hafnia_less_silica_eV": -0.117, "slab_gap_eV": 1.192, "highest_filled_state_shares": {"Si": 0.0, "O": 0.95, "Hf": 0.05, "Mo": 0.0, "Te": 0.0}, "lowest_empty_state_shares": {"Si": 0.0, "O": 0.38, "Hf": 0.01, "Mo": 0.58, "Te": 0.02}, "threshold_shift_V": -2.188, "largest_force_left_eV_per_angstrom": 0.112, "dopants": {"Mo": {"effective_coordination_number": 3.88, "oxygen_bond_angstrom": 1.784, "share_of_its_oxygens_on_Si": 0.16, "share_of_its_oxygens_on_Hf": 0.52}, "Te": {"effective_coordination_number": 3.11, "oxygen_bond_angstrom": 1.906, "share_of_its_oxygens_on_Si": 0.57, "share_of_its_oxygens_on_Hf": 0.14}}, "Si_O_Si_bridges": 43, "oxygens_on_one_Si": 10, "O_O_bonds": 0}, "structure_from_the_learned_potentials": {"cell_angstrom": [10.5, 10.5, 31.0], "elements": "Si O Si Si Si O O Si O O Si O O O O O Si O Si O O O O Si O Si Si O O O O Si O O O Si Si Si O O O Si Si Si Si O Si O O O O O O Si O O Si O O O O O O O O O Si O O Si O O Hf Hf O O O O Hf O Hf O O O O O O O Hf O O O O Hf Hf O O O Hf Hf O O Hf Hf O O O Hf O O O O O O O Hf Hf O Hf O O O O O O O O Hf O Hf O Hf Hf O O Hf O Hf O Hf O Hf Hf O Mo O O O O O O O O Mo O O Mo O O Mo O O Te Mo O Mo O O O O O Te O O", "tags": "000101000001100001110101011000110100001110110110101011000011010011101011212221211122111211212222122122212211221122212211112211121211211221221111111111111111111111111111111111", "positions_angstrom": [[4.517, 4.554, 6.399], [3.075, 4.313, 7.092], [4.161, 9.939, 6.416], [8.216, 8.154, 12.704], [8.043, 7.101, 6.482], [4.4, 0.561, 10.416], [4.951, 3.144, 5.742], [3.866, 0.668, 8.897], [1.1, 3.578, 8.759], [8.564, 9.489, 8.848], [5.426, 1.963, 6.759], [6.701, 8.759, 13.037], [10.204, 1.716, 12.612], [9.339, 2.092, 8.487], [1.422, 2.11, 6.652], [8.844, 5.83, 5.885], [1.598, 0.598, 7.232], [1.571, 7.634, 12.308], [3.295, 0.711, 11.616], [8.39, 8.094, 11.095], [9.036, 8.365, 6.544], [3.016, 4.816, 10.499], [6.899, 2.22, 7.325], [8.019, 5.092, 13.692], [2.257, 0.732, 8.711], [3.788, 6.28, 10.495], [9.193, 9.285, 10.325], [7.51, 6.721, 7.979], [4.508, 1.939, 8.113], [8.569, 0.456, 6.59], [8.277, 6.645, 13.265], [8.712, 1.236, 15.41], [5.689, 4.797, 7.506], [5.874, 7.478, 15.348], [2.621, 10.382, 6.197], [6.006, 6.187, 8.278], [9.541, 4.578, 6.601], [8.461, 1.982, 7.106], [2.764, 7.53, 10.032], [5.26, 6.154, 9.77], [8.866, 0.158, 11.179], [9.264, 9.726, 7.38], [2.682, 3.687, 11.638], [2.861, 7.06, 13.113], [1.624, 3.633, 7.206], [2.589, 2.13, 11.195], [9.168, 0.433, 12.774], [5.227, 0.574, 5.944], [4.026, 6.574, 12.079], [0.638, 4.596, 6.341], [1.239, 3.944, 12.336], [5.017, 7.252, 7.557], [8.055, 1.013, 13.876], [1.733, 8.492, 10.93], [9.304, 4.631, 8.234], [4.519, 5.859, 5.408], [5.155, 7.275, 5.931], [0.322, 10.137, 7.425], [2.115, 4.353, 16.482], [0.281, 8.835, 10.271], [6.736, 7.377, 5.547], [9.277, 9.31, 13.246], [4.384, 8.617, 5.509], [4.37, 9.854, 8.055], [6.211, 5.703, 17.438], [9.741, 3.519, 10.695], [10.243, 3.308, 12.231], [8.979, 3.137, 6.084], [5.294, 10.184, 15.231], [10.008, 3.449, 9.119], [5.33, 2.488, 14.752], [9.249, 4.172, 13.179], [3.818, 3.0, 24.072], [1.815, 6.092, 21.574], [9.061, 1.589, 23.587], [3.82, 1.628, 25.546], [2.071, 4.118, 23.77], [2.032, 0.292, 20.747], [0.319, 3.004, 24.067], [7.398, 2.885, 21.988], [6.174, 9.259, 20.909], [4.924, 2.343, 19.322], [5.567, 1.59, 23.586], [3.816, 6.888, 25.517], [10.445, 6.135, 15.752], [7.542, 8.053, 21.938], [0.216, 8.644, 16.202], [2.073, 9.375, 23.758], [5.583, 6.163, 21.555], [10.349, 5.451, 21.852], [7.319, 4.449, 25.591], [3.718, 5.535, 21.738], [3.815, 4.446, 25.592], [0.322, 8.258, 24.038], [5.567, 5.596, 25.156], [9.067, 4.115, 23.775], [10.253, 0.701, 14.983], [3.824, 9.684, 25.576], [9.072, 0.334, 25.164], [9.818, 7.003, 17.652], [5.566, 4.116, 23.78], [0.321, 4.448, 25.585], [7.321, 8.255, 24.042], [3.793, 4.089, 19.884], [0.318, 6.888, 25.51], [5.564, 6.843, 23.564], [2.451, 2.369, 19.377], [0.871, 9.213, 20.23], [5.576, 9.373, 23.761], [2.071, 6.848, 23.56], [10.099, 8.821, 18.67], [5.614, 4.269, 20.718], [7.316, 1.63, 25.548], [0.323, 9.686, 25.576], [0.321, 1.629, 25.537], [8.824, 1.549, 21.397], [3.823, 8.256, 24.04], [7.316, 6.888, 25.519], [5.703, 2.079, 21.205], [0.209, 8.041, 21.864], [1.868, 4.28, 20.715], [4.659, 8.055, 21.58], [9.063, 6.844, 23.561], [7.325, 9.685, 25.581], [6.361, 7.065, 19.815], [3.819, 2.693, 21.89], [9.771, 10.453, 20.543], [2.07, 5.596, 25.149], [2.973, 7.18, 16.304], [7.316, 3.002, 24.073], [0.062, 2.589, 21.924], [8.688, 10.462, 18.642], [9.068, 5.596, 25.151], [2.024, 7.457, 20.172], [7.088, 0.412, 21.599], [5.574, 0.334, 25.165], [2.074, 1.592, 23.585], [3.015, 7.451, 18.331], [9.071, 9.373, 23.759], [2.074, 0.334, 25.162], [7.073, 9.452, 19.111], [1.888, 2.221, 21.339], [3.5, 0.72, 19.111], [7.934, 7.79, 17.218], [5.369, 8.706, 14.328], [3.976, 3.785, 12.681], [2.504, 9.462, 18.563], [8.257, 0.351, 16.654], [8.308, 1.736, 19.438], [2.35, 5.931, 14.11], [6.624, 4.464, 13.038], [3.886, 5.767, 18.895], [4.027, 0.858, 13.054], [0.835, 10.253, 16.131], [7.637, 5.512, 21.735], [2.54, 2.376, 14.863], [3.77, 1.312, 15.24], [0.534, 0.619, 17.588], [2.483, 10.284, 15.359], [6.398, 7.334, 18.037], [2.332, 9.927, 11.429], [4.921, 8.284, 17.795], [7.685, 4.07, 16.862], [1.714, 5.893, 15.932], [3.656, 8.333, 13.802], [9.008, 6.562, 21.488], [3.872, 1.29, 16.984], [8.785, 2.802, 15.773], [1.233, 6.496, 17.88], [4.754, 0.2, 20.571], [7.728, 5.149, 15.279], [5.599, 2.824, 12.912], [8.969, 5.052, 17.738], [9.208, 6.717, 19.736]]}, "structure_after_r2SCAN": {"cell_angstrom": [10.5, 10.5, 31.0], "elements": "Si O Si Si Si O O Si O O Si O O O O O Si O Si O O O O Si O Si Si O O O O Si O O O Si Si Si O O O Si Si Si Si O Si O O O O O O Si O O Si O O O O O O O O O Si O O Si O O Hf Hf O O O O Hf O Hf O O O O O O O Hf O O O O Hf Hf O O O Hf Hf O O Hf Hf O O O Hf O O O O O O O Hf Hf O Hf O O O O O O O O Hf O Hf O Hf Hf O O Hf O Hf O Hf O Hf Hf O Mo O O O O O O O O Mo O O Mo O O Mo O O Te Mo O Mo O O O O O Te O O", "tags": "000101000001100001110101011000110100001110110110101011000011010011101011212221211122111211212222122122212211221122212211112211121211211221221111111111111111111111111111111111", "positions_angstrom": [[4.517, 4.554, 6.399], [3.075, 4.313, 7.092], [4.161, 9.939, 6.416], [8.365, 8.188, 12.724], [8.043, 7.101, 6.482], [4.44, 0.561, 10.394], [4.951, 3.144, 5.742], [3.866, 0.668, 8.897], [1.1, 3.578, 8.759], [8.564, 9.489, 8.848], [5.426, 1.963, 6.759], [6.86, 8.817, 13.035], [10.347, 1.736, 12.564], [9.339, 2.092, 8.487], [1.422, 2.11, 6.652], [8.844, 5.83, 5.885], [1.598, 0.598, 7.232], [1.696, 7.735, 12.345], [3.388, 0.782, 11.629], [8.506, 8.103, 11.109], [9.036, 8.365, 6.544], [3.057, 4.905, 10.496], [6.899, 2.22, 7.325], [8.16, 5.14, 13.735], [2.257, 0.732, 8.711], [3.833, 6.361, 10.495], [9.254, 9.313, 10.321], [7.51, 6.721, 7.979], [4.508, 1.939, 8.113], [8.569, 0.456, 6.59], [8.437, 6.69, 13.303], [8.982, 1.288, 15.43], [5.689, 4.797, 7.506], [6.107, 7.59, 15.383], [2.621, 10.382, 6.197], [6.006, 6.187, 8.278], [9.541, 4.578, 6.601], [8.461, 1.982, 7.106], [2.826, 7.622, 10.039], [5.301, 6.183, 9.767], [8.939, 0.183, 11.181], [9.264, 9.726, 7.38], [2.773, 3.764, 11.638], [3.006, 7.163, 13.129], [1.624, 3.633, 7.206], [2.723, 2.214, 11.176], [9.306, 0.462, 12.768], [5.227, 0.574, 5.944], [4.126, 6.66, 12.058], [0.638, 4.596, 6.341], [1.317, 3.993, 12.31], [5.017, 7.252, 7.557], [8.272, 1.058, 13.917], [1.804, 8.583, 10.957], [9.304, 4.631, 8.234], [4.519, 5.859, 5.408], [5.155, 7.275, 5.931], [0.322, 10.137, 7.425], [2.428, 4.432, 16.505], [0.353, 8.894, 10.268], [6.736, 7.377, 5.547], [9.442, 9.343, 13.229], [4.384, 8.617, 5.509], [4.37, 9.854, 8.055], [6.521, 5.776, 17.468], [9.774, 3.528, 10.695], [10.333, 3.335, 12.221], [8.979, 3.137, 6.084], [5.506, 10.297, 15.212], [10.008, 3.449, 9.119], [5.502, 2.581, 14.703], [9.333, 4.178, 13.17], [4.14, 3.165, 24.07], [2.135, 6.264, 21.571], [9.383, 1.754, 23.585], [4.142, 1.792, 25.545], [2.393, 4.283, 23.768], [2.358, 0.447, 20.719], [0.641, 3.168, 24.066], [7.717, 3.034, 21.972], [6.511, 9.418, 20.895], [5.224, 2.492, 19.29], [5.889, 1.754, 23.584], [4.138, 7.052, 25.516], [10.712, 6.184, 15.816], [7.884, 8.211, 21.922], [0.511, 8.738, 16.233], [2.395, 9.539, 23.756], [5.881, 6.306, 21.571], [10.676, 5.612, 21.888], [7.641, 4.613, 25.589], [4.028, 5.673, 21.778], [4.137, 4.61, 25.59], [0.644, 8.423, 24.036], [5.889, 5.761, 25.154], [9.389, 4.28, 23.774], [10.528, 0.758, 14.99], [4.146, 9.849, 25.574], [9.394, 0.498, 25.162], [10.112, 7.071, 17.723], [5.888, 4.28, 23.778], [0.643, 4.613, 25.583], [7.643, 8.419, 24.041], [4.102, 4.239, 19.873], [0.64, 7.052, 25.508], [5.886, 7.008, 23.562], [2.753, 2.532, 19.368], [1.173, 9.363, 20.246], [5.898, 9.537, 23.759], [2.393, 7.012, 23.558], [10.402, 8.903, 18.702], [5.927, 4.421, 20.689], [7.638, 1.795, 25.546], [0.645, 9.85, 25.574], [0.643, 1.794, 25.536], [9.146, 1.72, 21.386], [4.145, 8.42, 24.038], [7.638, 7.053, 25.517], [6.017, 2.236, 21.197], [0.544, 8.187, 21.857], [2.182, 4.451, 20.718], [4.999, 8.2, 21.538], [9.385, 7.009, 23.559], [7.647, 9.85, 25.58], [6.72, 7.159, 19.819], [4.133, 2.854, 21.873], [10.082, 10.589, 20.558], [2.392, 5.761, 25.147], [3.271, 7.259, 16.297], [7.638, 3.166, 24.071], [0.378, 2.742, 21.914], [9.02, 10.575, 18.659], [9.39, 5.76, 25.149], [2.356, 7.633, 20.156], [7.41, 0.569, 21.578], [5.896, 0.498, 25.163], [2.396, 1.756, 23.583], [3.322, 7.612, 18.314], [9.393, 9.538, 23.757], [2.396, 0.498, 25.16], [7.395, 9.563, 19.092], [2.203, 2.388, 21.335], [3.797, 0.878, 19.117], [8.254, 7.835, 17.232], [5.557, 8.792, 14.356], [4.081, 3.897, 12.66], [2.793, 9.637, 18.465], [8.536, 0.384, 16.655], [8.655, 1.873, 19.405], [2.534, 6.023, 14.124], [6.728, 4.587, 13.081], [4.2, 5.943, 18.913], [4.151, 0.943, 13.037], [1.098, 10.352, 16.188], [7.945, 5.648, 21.79], [2.715, 2.483, 14.867], [3.954, 1.422, 15.234], [0.705, 0.714, 17.631], [2.744, 10.384, 15.377], [6.706, 7.413, 18.054], [2.373, 10.031, 11.45], [5.242, 8.394, 17.81], [7.973, 4.114, 16.934], [1.987, 5.972, 15.981], [3.853, 8.413, 13.791], [9.308, 6.696, 21.524], [4.113, 1.454, 16.964], [9.054, 2.85, 15.808], [1.546, 6.607, 17.894], [5.084, 0.347, 20.547], [7.939, 5.153, 15.32], [5.715, 2.969, 12.886], [9.281, 5.083, 17.75], [9.517, 6.795, 19.758]]}, "run_times": ["melt and quench of 2 cells with the learned potential PET-MAD, 64 runs (174 atoms): 2,649 to 7,517 s each on 4 vCPUs (AMD EPYC, Intel Xeon).", "r²SCAN relaxation, 128 runs (174 atoms): 119 to 996 s each on 16 vCPUs (AMD EPYC, Intel Xeon).", "HSE06 single point, 4 runs (174 atoms): 611 to 1,104 s each on 16 vCPUs (AMD EPYC, Intel Xeon)."]}